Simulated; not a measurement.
{"formula": "GaN", "space_group": "P6_3mc", "property": "the elastic constants, and the bulk, shear and Young's moduli", "method": {"name": "small strains, starting from the crystal as relaxed in revPBE", "program": "our DFT code", "run_in": "revPBE", "as_run": ["Our DFT code strained the relaxed crystal, in revPBE."], "in_general": "The cell is strained slightly along each independent direction, its atoms are relaxed, and the elastic constants are read from the stresses, in the ground state's own method and magnetic order. The moduli are Hill's means for a dense polycrystal at 0 K. They say how a perfect crystal gives at first, and nothing of when it yields or breaks. Our DFT code, VASP or ABINIT gives the forces and stresses, and our own scripts fit the constants to them. Outside our DFT code they also relax the atoms, and they correct VASP's stress for its cutoff."}, "notes": ["Our DFT code strained the relaxed crystal, in revPBE."], "values": {"bulk_modulus_in_GPa": 164, "shear_modulus_in_GPa": 102, "Young's_modulus_in_GPa": 253}, "structure": {"cell": {"a": 3.237, "c": 5.271}, "sites": [["Ga", "2b", "1/3", "2/3", 0], ["N", "2b", "1/3", "2/3", 0.3769]], "relaxed_in": "revPBE", "starting_structure": "a calculated one from the Materials Project"}, "notes_on_the_results": {"notes": ["Elastic constants in GPa (atoms relaxed under strains of about 1%, x along a and y in the plane of a and b): C₁₁ = 312, C₁₂ = 106, C₁₃ = 74.6, C₃₃ = 342, C₄₄ = 87.6.", "A polycrystal, by Hill's mean: bulk modulus 164 GPa, shear modulus 102 GPa, Young's modulus 253 GPa, Poisson's ratio 0.24."]}, "run_times": {"this_calculation": ["Our DFT code, revPBE relaxation in a fixed cell for the elastic constants, 4 runs (4 atoms, 486 k-points): from 4 s (3 steps) to 12 s (4 steps) on 4 vCPUs (Intel Xeon), summing to 31 s."]}}